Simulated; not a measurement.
{"formula": "Pb3Zr2TiO9", "space_group": "Cm", "property": "refractive index and optical absorption", "method": {"name": "r²SCAN by independent particles, moved to HSE06's gap, without excitons, local fields, phonons or spin–orbit coupling", "program": "dft", "known_error": "In our tests on 54 crystals with direct gaps over 1.2 eV, it missed the refractive index measured below the gap by 3% on average, while Abbe numbers were about a quarter too high, and absorption near the edge was often only half the measured."}, "notes": ["If p, d or f levels of Pb form a band edge, spin–orbit coupling mixes them, which can brighten a weak or forbidden transition, though not one that parity forbids.", "The onsets share the error of HSE06's gap. In our tests on 25 oxides of early transition metals to which it gave 2 to 4 eV, HSE06 missed the measured gap, mostly an edge of absorption, by 0.4 eV on average, and was usually too wide.", "Coordinates of k are in the reciprocal axes of the conventional cell.", "The remaining notes are on the crystal's structure and ground state.", "In a wide-gap oxide of Ti, V, Nb, Ta, Mo or W, the gap in r²SCAN is typically 0 to 15% below the measured edge of absorption, by our tests.", "With spin–orbit coupling a gap in r²SCAN is usually too narrow, so it needn't be nearer the real one than the gap without."], "caution": "Some of these results are doubtful; see the notes after them.", "values": {"refractive_index_at_long_wavelengths": 2.33, "electronic_permittivity": 5.43, "refractive_index_at_589_nm": 2.41, "refractive_index_at_589_nm_by_polarisation": {"at 39° from c": 2.38, "along b": 2.42, "at 40° from a": 2.43}, "birefringence_at_long_wavelengths": 0.04, "birefringence_at_589_nm": 0.047, "abbe_number": 22, "onset_of_direct_absorption_at_1_per_μm_eV": 4.19, "onset_above_band_gap_eV": 0.4, "onset_of_direct_absorption_at_10_per_μm_eV": 4.55, "direct_absorption_at_589_nm_per_μm": 0, "efficiency_of_an_ideal_solar_cell_0.5_μm_thick_by_direct_absorption_percent": 0.0}, "structure": {"cell": {"a": 5.765, "b": 17.286, "c": 4.225, "beta": 90.87}, "sites": [["Pb", "2a", 0, 0, 0], ["Pb", "4b", -0.0113, 0.3424, -0.0102], ["Zr", "4b", 0.0229, 0.166, 0.4331], ["Ti", "2a", 0.5265, 0, 0.453], ["O", "2a", 0.5393, 0, 0.8726], ["O", "4b", 0.0571, 0.1599, 0.9064], ["O", "4b", 0.2774, 0.4212, 0.3702], ["O", "4b", 0.3041, 0.2434, 0.3782], ["O", "4b", 0.299, 0.0799, 0.3712]], "relaxed_in": "r²SCAN", "starting_structure": "a calculated one from the Materials Project"}, "ground_state": {"method": "r²SCAN", "program": "dft", "energy_above_hull_meV_per_atom": 27, "magnetic_order": "none"}, "notes_on_the_results": {"notes": ["Every transition is moved up by 0.71 eV, which makes the least direct gap 4.10 eV, as in HSE06. The band gap in HSE06 is 3.78 eV, and without phonons nothing is absorbed between the two.", "The transition across r²SCAN's least direct gap, at the zone-boundary point k = (0, 0, 0.5), is weak: its Kane energy 2|p|²/m is 0.02 eV, as a mean over polarisations. The first transition at that point whose mean Kane energy is 1 eV or more lies 0.09 eV higher.", "The polarisations' onsets lie close together: their spread, from where one reaches 1 per μm to where all do, is 0.06 eV.", "Up to 11 eV, the mean ε₂, smoothed, has a peak of 9.9 at 6.7 eV.", "Spin–orbit coupling, which is left out, narrows the least direct gap by 0.29 eV, and may move the onsets by as much."]}, "run_times": {"this_property": ["HSE06 single point with band energies (15 atoms, 32 k-points, bands at 3 k-points): 34 s on 16 vCPUs (AMD EPYC).", "r²SCAN single point with independent-particle optics, 2 runs (15 atoms, 80 k-points): 36 s (1 k-point for the optics, 40 empty bands) and 13 min (61 empty bands) on 4 vCPUs (AMD EPYC).", "Together these used 65 vCPU-minutes."]}}